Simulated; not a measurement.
{"formula": "Ba3Al2N4", "space_group": "C2/c", "property": "band gap", "method": {"name": "HSE06, without phonons or spin–orbit coupling, but for the values that name the coupling", "program": "dft", "known_error": "In our tests on 150 semiconductors to which it gave 1 to 4 eV, HSE06 missed the measured gap by 0.3 eV on average, and was up to about 1 eV too narrow in ionic ones."}, "notes": ["HSE06's band edges were sought on its k-mesh, at points where the ground state's bands lie at or near their edges, and where its own levels pointed to a narrower gap. So a place that symmetry doesn't fix is usually taken from those bands, and is only rough.", "Coordinates of k are in the reciprocal axes of the conventional cell."], "values": {"band_gap_eV": 2.27, "gap_type": "indirect", "valence_top_at": "near k = (0.33, 0, 0.41)", "conduction_bottom_at": "Γ", "least_direct_gap_eV": 2.39, "least_direct_gap_at": "Γ", "band_gap_with_spin_orbit_eV": 2.26}, "structure": {"cell": {"a": 11.889, "b": 8.981, "c": 5.905, "beta": 93.47}, "sites": [["Ba", "4e", 0, 0.1008, 0.25], ["Ba", "8f", 0.1243, 0.3623, 0.5727], ["Al", "8f", 0.2138, 0.1181, 0.9361], ["N", "8f", 0.1353, 0.2978, 0.0195], ["N", "8f", 0.187, 0.0514, 0.6289]], "relaxed_in": "r²SCAN", "starting_structure": "a calculated one from the Alexandria database"}, "ground_state": {"method": "r²SCAN", "program": "dft", "energy_above_hull_meV_per_atom": 91, "band_gap_eV": 1.64, "magnetic_order": "none"}, "notes_on_the_results": {"notes": ["The gap with spin–orbit coupling is HSE06's, less the 0.01 eV that the coupling takes from the gap in r²SCAN on this structure.", "The remaining notes are on the crystal's structure and ground state.", "The crystal lies 91 meV per atom above another structure of this formula, one from the Materials Project in space group Pnna."]}, "run_times": {"this_property": ["HSE06 single point with band energies (18 atoms, 36 k-points, bands at 5 k-points): 24 s on 16 vCPUs (Intel Xeon).", "r²SCAN+SOC single point with band energies (18 atoms, 30 k-points, with a search for the band edges over many further k-points): 20 s on 16 vCPUs (Intel Xeon).", "Together these used 12 vCPU-minutes.", "Of these, the runs added for a study of the band edges with spin–orbit coupling (methods run: r²SCAN+SOC) used 5.3 vCPU-minutes.", "A calculation may also rest on runs that weren't added for it."]}}